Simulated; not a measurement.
{"formula": "Mg15Ag", "space_group": "P-6m2", "property": "relaxed structure and formation energy", "method": {"name": "r²SCAN", "program": "dft", "known_error": "On alloys and other crystals with few anions or none in our tests, it missed measured formation enthalpies by 0.05 eV per atom and volumes by 1.5% on average. Its competing phases and elements may have used any of our builds. Put on one zero, their energies agreed within 0.13 meV per atom in nine of ten, but about one magnetic run in fifty ended in another state."}, "notes": ["A learned potential took the relaxation's first steps, and DFT finished it. No distortion of lower symmetry was looked for, except any that an order of spins or orbitals brings, so the crystal may be unstable against one.", "The hull is built from a list of measured and predicted phases of these elements, in the same method. Most of those were relaxed by a learned potential and then loosely by DFT, which in a few left the potential's cell as it was.", "In our tests the cohesive energies of 22 transition metals missed by 0.4 eV per atom on average, and a compound carries its elements' errors in proportion.", "The states at the Fermi level are averaged over about 0.1 eV.", "A label such as Mg1 counts that element's sites, in the structure's order.", "The formation energy is relative to hcp Mg and fcc Ag.", "Our list of phases has no other structure of this formula, so none was compared."], "values": {"formation_energy_eV_per_atom": -0.017, "energy_above_hull_meV_per_atom": 17, "cohesive_energy_eV_per_atom": 1.8, "band_gap_eV": 0.0, "states_at_fermi_level_per_eV_per_atom": 0.35, "unenhanced_sommerfeld_coefficient_mJ_per_K2_per_mol_of_atoms": 0.82, "density_g_per_cm3": 2.24, "volume_Å3_per_atom": 21.84, "magnetic_order": "none", "dimensions_of_bonding": 3, "is_polar": false, "nearest_neighbours_Å": {"Mg–Ag": 3.06, "Mg–Mg": 3.09}, "neighbours": {"Mg1": "12 Mg (6 at 3.15 and 6 at 3.16 Å) [anticuboctahedron]", "Mg2": "12 Mg (3 at 3.10, 3 at 3.14 and 6 at 3.15 Å) [anticuboctahedron]", "Mg3": "12 Mg at 3.10 to 3.18 Å [anticuboctahedron]", "Mg4": "10 Mg at 3.09 to 3.19 Å and 2 Ag at 3.15 Å [anticuboctahedron]", "Mg5": "1 Ag at 3.06 Å and 11 Mg at 3.09 to 3.19 Å [anticuboctahedron]", "Ag": "12 Mg (6 at 3.06 and 6 at 3.15 Å) [anticuboctahedron]"}, "lowest_mixture_of_other_formulas": [{"formula": "Mg", "share_of_atoms": 0.705}, {"formula": "Mg26Ag7", "space_group": "Fm-3", "share_of_atoms": 0.295, "formation_energy_eV_per_atom": -0.117, "structure_is_from": "the Materials Project"}], "energy_above_that_mixture_meV_per_atom": 17}, "structure": {"cell": {"a": 6.301, "c": 10.164}, "sites": [["Mg", "1a", 0, 0, 0], ["Mg", "2h", "1/3", "2/3", 0.2465], ["Mg", "3j", 0.5013, 0.4987, 0], ["Mg", "3k", 0.498, 0.502, 0.5], ["Mg", "6n", 0.8355, 0.1645, 0.2564], ["Ag", "1b", 0, 0, 0.5]], "relaxed_in": "r²SCAN", "before_relaxation": {"source": "a calculated one, made by putting other elements into a structure from the Materials Project or the Crystallography Open Database and relaxing it with the learned potential PET-OMat", "space_group": "P-6m2", "cell": {"a": 6.312, "c": 10.2}, "sites": [["Mg", "1a", 0, 0, 0], ["Mg", "2h", "1/3", "2/3", 0.2461], ["Mg", "3j", 0.5014, 0.4986, 0], ["Mg", "3k", 0.4981, 0.5019, 0.5], ["Mg", "6n", 0.8355, 0.1645, 0.2554], ["Ag", "1b", 0, 0, 0.5]]}}, "notes_on_the_results": {"notes": ["No moments survive from a start with parallel spins."]}, "run_times": {"relaxation_and_ground_state": ["The learned potential PET-MAD, first guess at the structure, which DFT may not use (16 atoms): 13 s on 4 vCPUs (AMD EPYC).", "r²SCAN single point, 3 runs (16 atoms): from 16 s (144 k-points, light settings) to 30 s (144 k-points, spin-polarised, light settings) on 4 vCPUs (AMD EPYC), summing to 67 s.", "r²SCAN single point (16 atoms, 847 k-points): 19 s on 16 vCPUs (AMD EPYC).", "r²SCAN relaxation, 2 runs (16 atoms): 15 s (144 k-points, 7 steps) and 26 s (847 k-points, 5 steps) on 16 vCPUs (AMD EPYC).", "r²SCAN single point with band energies (16 atoms, 196 k-points, bands at 88 k-points): 18 s on 16 vCPUs (AMD EPYC).", "Together these used 26 vCPU-minutes."]}}